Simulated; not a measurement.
{"formula": "BaIrGe2", "space_group": "Cmcm", "property": "Bader charges", "method": {"name": "r²SCAN, with Bader's analysis of the density", "program": "our DFT code", "known_error": "In our tests on over 100 crystals, our DFT code's and VASP's mean charges of an element differed by 0.01 e in the median, and by about 0.3 e at most, in perchlorates, where our DFT code's match a calculation with all the electrons."}, "notes": ["A Bader charge is not an oxidation state: in a salt it's usually smaller, and in an alloy it also counts how the atoms share the space.", "Our own script averages the atoms' charges, and gives any maximum of the density on a bond between two like atoms of a non-metal or metalloid to those atoms.", "Electrons between the atoms, as in an electride, count as an atom's unless the density has a maximum there.", "The values leave out spin–orbit coupling."], "structure": {"cell": {"a": 4.115, "b": 12.499, "c": 7.131}, "sites": [["Ba", "4c", 0, 0.055, 0.25], ["Ir", "4c", 0, 0.7834, 0.25], ["Ge", "8f", 0, 0.3254, 0.0522]], "relaxed_in": "r²SCAN", "starting_structure": "a calculated one from the Alexandria database"}, "values": {"mean_charges_e": {"Ba": 1.24, "Ir": -1.17, "Ge": -0.03}, "mean_basin_volumes_Å3": {"Ba": 26.7, "Ir": 23.4, "Ge": 20.8}}, "ground_state": {"method": "r²SCAN", "program": "our DFT code", "energy_above_hull_meV_per_atom": 62, "magnetic_order": "none"}, "run_times": {"this_property": ["Our DFT code, r²SCAN single point with Bader charges (8 atoms, 480 k-points): 42 s on 4 vCPUs (AMD EPYC)."]}}